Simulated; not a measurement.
{"formula": "Ni3Se4", "space_group": "R-3m", "property": "orbital make-up of the electronic states", "method": {"name": "r²SCAN+rVV10, with Löwdin's projections of the states", "program": "our DFT code", "known_error": "In our tests on 61 crystals, our DFT code and VASP agreed within 0.05 eV on a centre and 1 point on a share nine times in ten, but another choice of orbitals often changes a share by 10 to 60% of itself, and typically moves a centre by 0.1 eV, or by 0.3 for an early metal's d and 0.7 for a metal's p."}, "notes": ["Our DFT code projects the states on free atoms' orbitals, made orthogonal by Löwdin's method, and our own script averages over energy, so counts and shares are approximate.", "A shell's centre is the mean energy of the middle 80% of its filled states, over all its element's atoms, and its marks are the means around their 10% and 90% points. Its count includes its share of the bonds, so a formally empty shell has one too.", "Energies are from the Fermi level, and states are counted down to −12 eV, or −17 for Se 4p. A shell may have gaps between its marks, so its centre is a mean and needn't be a level. Weight in a distant band can pull a mark far out, and the centre too.", "Densities of states are of both spins, and are converged to about 5%, except beside narrow peaks and in dips. Those at the Fermi level are averaged over about 0.1 eV, so beside a steep edge they take in its tail.", "The rest of the states lies in shells that aren't named, such as most elements' outer s, or in no orbital, as between the atoms. Most metals' empty p shells aren't projected on, so their neighbours' counts and shares take in part of that weight.", "These states are calculated without spin–orbit coupling, which would split Se 4p."], "caution": "The crystal's structure or ground state is in some doubt; see the notes after the results.", "structure": {"cell": {"a": 3.538, "c": 33.257}, "sites": [["Ni", "3a", 0, 0, 0], ["Ni", "6c", 0, 0, 0.1468], ["Se", "6c", 0, 0, 0.2967], ["Se", "6c", 0, 0, 0.449]], "relaxed_in": "r²SCAN+rVV10", "starting_structure": "a guess, made by putting other elements into a known structure and scaling its cell"}, "values": {"filled_shells": {"Ni 3d": {"electrons_per_atom": 8.7, "centre_eV": -2.35, "lower_mark_eV": -4.3, "upper_mark_eV": -1.1}, "Se 4p": {"electrons_per_atom": 4.4, "centre_eV": -3.78, "lower_mark_eV": -6.1, "upper_mark_eV": -0.9}}, "states_at_the_fermi_level_per_eV_per_atom": 0.39, "mean_states_per_eV_per_atom_in_ranges_from_the_fermi_level": {"−1.5 to 0 eV": 0.91, "−0.3 to 0 eV": 0.42, "0 to 0.3 eV": 0.37, "0 to 1.5 eV": 0.65}, "shares_at_the_fermi_level_percent": {"Se 4p": 52, "Ni 3d": 41, "the rest": 7}, "states_at_the_fermi_level_per_eV_per_atom_of_its_element": {"Ni 3d": 0.37, "Se 4p": 0.36}}, "ground_state": {"method": "r²SCAN+rVV10", "program": "our DFT code", "energy_above_hull_meV_per_atom": 100, "magnetic_order": "none"}, "notes_on_the_results": {"notes": ["Within 1.5 eV of the Fermi level the density of states, per eV and atom and averaged over about 0.1 eV, is highest (1.77) at −1.45 eV. Within 1.5 eV of the Fermi level it is lowest (0.36) at +0.15 eV.", "The remaining notes are on the crystal's structure and ground state.", "The crystal lies 100 meV per atom above another structure of this formula, one from the Materials Project in space group Fd-3m.", "Another structure of this formula, a measured one (COD 9009244) in space group C2/m, lies 67 meV per atom below the crystal."]}, "run_times": {"this_property": ["Our DFT code, r²SCAN+rVV10 single point with density of states (7 atoms, 12×12×12 k-mesh, 21×21×21 k-mesh for the density of states): 56 s on 16 vCPUs (Intel Xeon)."]}}